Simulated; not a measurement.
{"formula": "Sr5In2", "space_group": "Ibam", "property": "orbital make-up of the electronic states", "method": {"name": "r²SCAN, with Löwdin's projections of the states", "program": "our DFT code", "known_error": "In our tests on 61 crystals, our DFT code and VASP agreed within 0.05 eV on a centre and 1 point on a share nine times in ten, but another choice of orbitals often changes a share by 10 to 60% of itself, and typically moves a centre by 0.1 eV, or by 0.3 for an early metal's d and 0.7 for a metal's p."}, "notes": ["Our DFT code projects the states on free atoms' orbitals, made orthogonal by Löwdin's method, and our own script averages over energy, so counts and shares are approximate.", "A shell's centre is the mean energy of the middle 80% of its filled states, over all its element's atoms, and its marks are the means around their 10% and 90% points. Its count includes its share of the bonds, so a formally empty shell has one too.", "Energies are from the Fermi level, and states are counted down to −17 eV. A shell may have gaps between its marks, so its centre is a mean and needn't be a level. Weight in a distant band can pull a mark far out, and the centre too.", "Densities of states are of both spins, and are converged to about 5%, except beside narrow peaks and in dips. Those at the Fermi level are averaged over about 0.1 eV, so beside a steep edge they take in its tail.", "The rest of the states lies in shells that aren't named, such as most elements' outer s, or in no orbital, as between the atoms. Most metals' empty p shells aren't projected on, so their neighbours' counts and shares take in part of that weight.", "The empty d shell of Sr is projected on for the shares, and not for the counts.", "The d shell of Sr is wide enough to take in part of the neighbours' states, so its weight at the Fermi level can be too high.", "These states are calculated without spin–orbit coupling, which would split In 5p."], "values": {"filled_shells": {"In 5s": {"electrons_per_atom": 1.6, "centre_eV": -4.95, "lower_mark_eV": -5.3, "upper_mark_eV": -3.4}, "In 5p": {"electrons_per_atom": 3.8, "centre_eV": -0.79, "lower_mark_eV": -1.9, "upper_mark_eV": -0.2}}, "states_at_the_fermi_level_per_eV_per_atom": 0.2, "mean_states_per_eV_per_atom_in_ranges_from_the_fermi_level": {"−1.5 to 0 eV": 0.79, "−0.3 to 0 eV": 0.98, "0 to 0.3 eV": 0.15, "0 to 1.5 eV": 0.77}, "shares_at_the_fermi_level_percent": {"In 5p": 51, "Sr 4d": 42, "the rest": 7}, "states_at_the_fermi_level_per_eV_per_atom_of_its_element": {"Sr 4d": 0.12, "In 5s": 0.001, "In 5p": 0.36}}, "structure": {"cell": {"a": 8.429, "b": 17.227, "c": 7.789}, "sites": [["Sr", "4a", 0, 0, 0.25], ["Sr", "8g", 0, 0.2323, 0.25], ["Sr", "8j", 0.1463, 0.4178, 0], ["In", "8j", 0.2481, 0.6224, 0]], "relaxed_in": "r²SCAN", "starting_structure": "a calculated one from the Alexandria database"}, "ground_state": {"method": "r²SCAN", "program": "our DFT code", "energy_above_hull_meV_per_atom": 15, "magnetic_order": "none"}, "notes_on_the_results": {"notes": ["Within 1.5 eV of the Fermi level the density of states, per eV and atom and averaged over about 0.1 eV, is highest (1.65) at −0.35 eV. It stays above half of that from −0.78 to −0.12 eV. Within 1.5 eV of the Fermi level it is lowest (0.14) at +0.10 eV."]}, "run_times": {"this_property": ["Our DFT code, r²SCAN single point with density of states, 2 runs (14 atoms, 5×5×5 k-mesh, 10×10×10 k-mesh for the density of states): 58 to 71 s each on 16 vCPUs (AMD EPYC).", "Of these, the runs added for the analysis of the shells (methods run: r²SCAN) used 19 vCPU-minutes.", "Of these, the runs added for the analysis of the Fermi level (methods run: r²SCAN) used 15 vCPU-minutes.", "A calculation may also rest on runs that weren't added for it."]}}